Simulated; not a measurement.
{"material": "amorphous In₇₇Si₁₇Ge₆ oxide", "nominal_atomic_percent": {"Ge": 2.29, "In": 29.45, "O": 61.76, "Si": 6.5}, "how_its_cells_were_made": "The learned potential PET-MAD-S 1.6 cooled 6 melts of about 102 atoms (starting temperature 3100 to 3600 K) at 68 to 210 K/ps, with its pressure corrected to DFT's, to 45% of their starting temperature, and then to 300 K in a few ps. VASP, in r²SCAN+rVV10 without spin, then relaxed each glass's atoms and volume at 0 K. Springs kept the hot anions from pairing. So fast a quench leaves more disorder than a real glass has, and the composition may really crystallise or unmix.", "cell": "Number 2 of 6. One cell's values scatter about the glass's.", "atoms_in_the_cell": {"Ge": 3, "In": 30, "O": 63, "Si": 6}, "structure": {"method": "A learned potential's quench, last relaxed in r²SCAN+rVV10 by our DFT code.", "cubic_cell_side_angstrom": 11.029, "positions_angstrom": {"Ge": [[6.57, 1.41, 8.36], [8.24, 8.36, 11.02], [5.19, 9.69, 7.58]], "In": [[2.54, 2.29, 3.18], [4.92, 4.99, 3.72], [10.8, 6.32, 7.91], [4.39, 2.72, 10.73], [2.88, 6.71, 6.85], [8.37, 9.11, 7.56], [9.94, 1.01, 8.99], [6.39, 1.8, 2.18], [10.93, 8.13, 5.33], [5.38, 7.92, 5.14], [2.54, 10.31, 5.85], [0.69, 3.39, 7.06], [6.38, 6.58, 8.67], [1.61, 0.92, 0.37], [8.38, 7.18, 3.26], [8.38, 4.13, 8.93], [0.26, 10.5, 3.14], [10.23, 3.09, 1.23], [7.21, 4.68, 0.86], [0.7, 9.16, 8.74], [5.23, 1.66, 5.4], [5.27, 7.49, 1.51], [10.64, 6.14, 0.34], [9.0, 3.42, 4.13], [2.16, 8.55, 0.38], [5.48, 10.48, 10.87], [2.41, 4.82, 1.15], [8.07, 10.43, 4.01], [3.88, 10.34, 2.68], [2.45, 7.23, 3.44]], "O": [[4.6, 10.95, 6.45], [7.93, 7.84, 9.38], [10.21, 4.35, 8.16], [4.36, 6.1, 8.22], [8.2, 3.04, 2.2], [3.51, 4.65, 10.34], [7.08, 8.6, 4.08], [3.84, 5.98, 2.18], [2.54, 7.11, 9.9], [7.61, 5.45, 7.31], [9.96, 10.13, 8.37], [1.36, 6.97, 1.54], [8.93, 10.48, 5.95], [1.9, 4.31, 3.29], [0.63, 4.35, 0.3], [2.39, 2.25, 7.31], [6.67, 4.76, 9.81], [5.8, 1.42, 9.92], [7.32, 0.46, 0.82], [1.48, 5.3, 7.26], [1.19, 8.03, 7.07], [4.7, 9.49, 9.22], [6.39, 0.67, 3.93], [6.75, 8.84, 0.76], [3.19, 1.18, 9.79], [1.94, 10.75, 7.82], [8.17, 2.06, 8.73], [9.34, 10.89, 2.35], [0.82, 1.66, 9.4], [0.6, 1.63, 2.25], [6.38, 8.34, 7.11], [11.02, 3.75, 5.07], [4.46, 3.01, 4.0], [5.15, 6.76, 10.55], [6.82, 10.71, 8.0], [4.36, 8.45, 3.37], [0.7, 6.34, 4.41], [0.4, 0.02, 5.19], [5.57, 3.5, 1.29], [3.9, 8.62, 6.56], [6.66, 6.07, 2.38], [3.63, 6.33, 4.94], [6.1, 5.95, 5.2], [4.71, 0.7, 1.4], [2.79, 2.65, 1.12], [9.31, 1.41, 4.5], [5.79, 2.41, 7.22], [9.18, 9.82, 10.94], [8.69, 5.71, 4.75], [1.67, 8.97, 4.37], [3.21, 0.61, 4.25], [9.55, 7.57, 6.77], [10.37, 1.65, 6.99], [8.97, 7.2, 1.13], [10.33, 4.67, 2.79], [7.3, 3.64, 5.27], [9.81, 1.27, 0.12], [1.89, 10.31, 1.89], [9.1, 4.53, 11.0], [4.08, 9.12, 0.86], [1.17, 10.06, 10.48], [10.78, 7.38, 9.7], [9.84, 8.75, 3.69]], "Si": [[0.48, 4.81, 3.93], [8.88, 0.11, 0.82], [3.84, 6.16, 9.79], [7.45, 5.2, 5.71], [2.16, 1.2, 8.51], [10.04, 0.67, 5.75]]}}, "density": {"method": "The volume that VASP's r²SCAN+rVV10 gave after the learned potential's quench.", "known_error": "It was 4% from the measured density (root mean square) in 45 oxide glasses and dense films.", "g_per_cm3": 5.99}, "thermal_conductivity": {"method": "Calculated by the harmonic theory of Allen and Feldman, in r²SCAN+rVV10 without spin, by our plane-wave PAW DFT code. That relaxed the cell's atoms again at its volume, to 0.003 eV/Å, and found its force constants by perturbation theory, at 500 eV and Γ. They were interpolated to 4×4×4 wavevectors, with the long-ranged forces of the Born charges. A mode's diffusivity sums its couplings to the others by the heat flux, and we gave that sum's delta function a Gaussian's standard deviation of 1 meV, which is four spacings of the lower half of the modes. The modes have Bose–Einstein statistics, and the structure is frozen at every temperature. Anharmonicity, the long free paths of sound waves, any electrons' heat and a film's interfaces are left out.", "known_error": "It usually reads low, and it failed its check on films. For about 55 bulk oxide glasses at room temperature, it gave a median 0.8 of the measured value, and 0.65 to 1.1 for eight in ten. About a quarter of those were measured as diffusivities, which we multiplied by our own heat capacities. For 19 oxide and nitride films the median was 0.8 too, but that range was 0.5 to 1.6, and it predicted the changes between one laboratory's films no better than assuming none. In–Zn and In–Ga–Zn oxides read 0.45 to 0.75, and no oxide of Hf or Zr could be checked. Other temperatures are nearly unchecked, and the cold values can be much lower still, as Si₃N₄'s was at 100 K.", "cautions": ["Some of these results are doubtful; see the notes after them."], "at_300_k_w_per_m_k": 0.728, "along_x_y_and_z_at_300_k_w_per_m_k": [0.748, 0.716, 0.72], "by_temperature_w_per_m_k": {"100 K": 0.442, "150 K": 0.562, "200 K": 0.64, "250 K": 0.692, "300 K": 0.728, "400 K": 0.772, "500 K": 0.796, "600 K": 0.811}, "notes_on_the_results": {"cautions": ["In this cell, some interpolated modes away from Γ are imaginary, and are left out."]}}, "dielectric_response": {"method": "Perturbation theory in r²SCAN+rVV10 by our DFT code, on a shifted 2×2×2 mesh, with the ions' part from the harmonic modes at Γ. One soft mode can dominate that part in a cell.", "known_error": "These weren't themselves checked against measurements. In 356 oxide cells both constants were a median 2% above those of a method in VASP, whose static constant erred by about 25% against measured oxides. That one was 1.6 to 1.8 times too high for five of nine films with much La or Zr, and only 0.4 to 0.6 of the four highest measured constants, those of Nb₂O₅, SrTa₂O₆, LaLuO₃ and a bismuth borate.", "electronic_dielectric_constant": 3.92, "static_dielectric_constant": 15.2, "mean_born_charges_e": {"Ge": 3.4, "In": 3.25, "O": -2.02, "Si": 3.21}}, "notes_on_the_results": {"remarks": ["1 of the 6 melts showed Bragg peaks at first, and ended amorphous only when cooled again, faster."]}, "run_times": ["r²SCAN+rVV10 relaxation, perturbation theory with a field and Allen–Feldman sums in our DFT code (102 atoms): 661 s on 16 vCPUs (AMD EPYC)."]}